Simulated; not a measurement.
{"formula": "Fe2(HPO3)3", "space_group": "P6_3/m", "property": "orbital make-up of the electronic states", "method": {"name": "r²SCAN+U (U = 2.5 eV on Fe), with Löwdin's projections of the states", "program": "our DFT code", "known_error": "In our tests on eleven compounds of Cr to Ni, VASP's U, which acts on other orbitals than our DFT code's, gave the d states 1 to 9 points more of the valence edge, in one made the lowest empty state another band's, and moved the d states' centre up by up to 0.4 eV and the anion's p down by up to 0.6 in the five where those were compared, while another choice of orbitals often changes a share by 10 to 60% of itself."}, "notes": ["Our DFT code projects the states on free atoms' orbitals, made orthogonal by Löwdin's method, and our own script averages over energy, so counts and shares are approximate.", "A shell's centre is the mean energy of the middle 80% of its filled states, over all its element's atoms, and its marks are the means around their 10% and 90% points. Its count includes its share of the bonds, so a formally empty shell has one too.", "What a shell has below the lowest energy that is counted, as in the 2s bands of N, O and F, is left out, so its count can be short.", "Energies are from the valence-band top, and states are counted down to −12 eV. A shell may have gaps between its marks, so its centre is a mean and needn't be a level. Weight in a distant band can pull a mark far out, and the centre too.", "The U lowers the filled states of the shell that it acts on and raises the empty ones, so these figures depend on its size.", "The shares of the highest filled and the lowest empty state are means over any states that are degenerate with them. Those within 0.3 eV can differ, since a flatter band nearby can outweigh that state.", "The rest of the states lies in shells that aren't named, such as most elements' outer s, or in no orbital, as between the atoms. Most metals' empty p shells aren't projected on, so their neighbours' counts and shares take in part of that weight.", "The remaining notes are on the crystal's structure and ground state.", "In our tests on oxides, the gap in r²SCAN with a U missed measured ones by 0.5 eV on average, and was about as often too wide as too narrow.", "r²SCAN+U can choose the wrong magnetic order, or give one to a crystal that really has none."], "structure": {"cell": {"a": 8.055, "c": 7.4}, "sites": [["Fe", "4f", "1/3", "2/3", 0.0483], ["H", "6h", 0.0244, 0.1824, 0.25], ["P", "6h", 0.3554, 0.0465, 0.25], ["O", "6h", 0.1282, 0.5139, 0.25], ["O", "12i", 0.1632, 0.7308, 0.5779]], "relaxed_in": "r²SCAN+U (U = 2.5 eV on Fe)", "starting_structure": "a measured one from the Crystallography Open Database"}, "values": {"filled_shells": {"Fe 3d": {"electrons_per_atom": 5.6, "centre_eV": -5.49, "lower_mark_eV": -7.4, "upper_mark_eV": -1.6}, "H 1s": {"electrons_per_atom": 1.0, "centre_eV": -3.56, "lower_mark_eV": -8.1, "upper_mark_eV": -0.5}, "P 3p": {"electrons_per_atom": 1.4, "centre_eV": -5.08, "lower_mark_eV": -7.1, "upper_mark_eV": -2.6}, "O 2p": {"electrons_per_atom": 5.1, "centre_eV": -2.59, "lower_mark_eV": -6.6, "upper_mark_eV": -0.4}}, "shares_within_0.3_eV_of_the_valence_band_top_percent": {"O 2p": 85, "Fe 3d": 8, "H 1s": 4, "P 3p": 1, "the rest": 3}, "shares_within_0.3_eV_of_the_conduction_band_bottom_percent": {"Fe 3d": 90, "O 2p": 7, "P 3p": 1, "the rest": 1}, "shares_of_the_highest_filled_state_percent": {"O 2p": 86, "Fe 3d": 6, "H 1s": 5, "the rest": 2}, "shares_of_the_lowest_empty_state_percent": {"Fe 3d": 92, "O 2p": 5, "P 3p": 1, "the rest": 2}}, "ground_state": {"method": "r²SCAN+U", "program": "our DFT code", "energy_above_hull_meV_per_atom": 65, "magnetic_order": "antiferromagnetic"}, "run_times": {"this_property": ["Our DFT code, r²SCAN+U single point with density of states (34 atoms, 4×4×4 k-mesh, 8×8×8 k-mesh for the density of states, spin-polarised): 74 s on 16 vCPUs (AMD EPYC)."]}}